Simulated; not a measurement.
{"formula": "CoGa2O4", "space_group": "P4_122", "property": "effective masses", "method": {"name": "r²SCAN+U without spin–orbit coupling or phonons, as the bare bands' conductivity masses, averaged over each edge's carriers at 300 K", "program": "The DFT code and BoltzTraP2 26.3.1"}, "notes": ["A carrier's mass is the harmonic mean over directions.", "The distance to the next band is the least at one k-point, among the states within 0.1 eV of the edge.", "The masses are averaged over magnetic domains.", "The moments are held in their order, which a real crystal may have lost at 300 K. Another order, even of nearly the same energy, can halve or double a heavy mass.", "These masses can depend strongly on the U, and with the same U two codes differed by a quarter in one of our tests. Real carriers in such a crystal may hop as small polarons, which are left out.", "The remaining notes are on the crystal's structure and ground state.", "In our tests on oxides, the gap in r²SCAN with a U missed measured ones by 0.5 eV on average, and was about as often too wide as too narrow.", "r²SCAN+U can choose the wrong magnetic order, or give one to a crystal that really has none."], "caution": "Some of these results are doubtful; see the notes after them.", "structure": {"cell": {"a": 5.898, "c": 8.257}, "sites": [["Co", "4a", 0, 0.2418, 0], ["Ga", "4b", 0.5, 0.2431, 0], ["Ga", "4c", 0.2567, 0.2567, 0.375], ["O", "8d", 0.0084, 0.2631, 0.748], ["O", "8d", 0.2619, 0.4858, 0.9895]], "relaxed_in": "r²SCAN+U (U = 2.3 eV on Co)", "starting_structure": "a calculated one from the Open Quantum Materials Database"}, "values": {"electron_mass_mₑ": 0.29, "electron_masses_by_direction_mₑ": {"in the ab plane": 0.29, "along c": 0.3}, "electron_density_of_states_mass_mₑ": 0.29, "effective_density_of_conduction_states_at_300_K_per_cm3": 3.9e+18, "distance_to_the_next_conduction_band_of_its_spin_eV": 1.1, "hole_mass_mₑ": 16, "hole_masses_by_direction_mₑ": {"in the ab plane": 16, "along c": 15}, "hole_density_of_states_mass_mₑ": 9.3, "effective_density_of_valence_states_at_300_K_per_cm3": 7.2e+20, "distance_to_the_next_valence_band_of_its_spin_eV": 0.0}, "ground_state": {"method": "r²SCAN+U", "program": "dft", "energy_above_hull_meV_per_atom": 14, "magnetic_order": "antiferromagnetic"}, "notes_on_the_results": {"notes": ["The magnetic cell is twice as large as the crystal's primitive cell. That folds the bands, so the next band can be the same one, brought from another wavevector.", "The remaining notes are on the crystal's structure and ground state.", "The crystal lies 14 meV per atom above another structure of this formula, one from the Materials Project in space group Fd-3m."], "on_the_method": {"known_error": "We have no test on magnets or on bands as narrow as its holes', whose masses depend strongly on the functional and the U, and whose real carriers often hop as small polarons."}}, "run_times": {"this_property": ["r²SCAN+U single point with band energies, 8 runs (56 atoms, 96 k-points, spin-polarised): from 1.7 min (bands at 26 k-points) to 7.2 min (bands at 160 k-points) on 16 vCPUs (AMD EPYC), summing to 38 min.", "BoltzTraP2, band interpolation and Boltzmann transport (56 atoms, 22 bands, 239 irreducible k-points): 9 s on 4 vCPUs (AMD EPYC).", "Together these used 10 vCPU-hours."]}}